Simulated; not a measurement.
{"title": "The residual resistivity of RhSi (MnP type) with O between the sites, 3.0 for each 100 of all its sites", "composition, at.%": {"Si": 48.5, "Rh": 48.5, "O": 2.9}, "the perfect crystal": "RhSi (MnP type), Pnma (62)", "series": ["The residual resistivity of RhSi (MnP type) with O between the sites", "The residual resistivity of RhSi (MnP type) with defects, about 3 for each 100 of all the crystal's sites", "The residual resistivity of conductors with O between the sites, about 3 for each 100 of all the crystal's sites"], "method": "The Kubo–Greenwood formula, summed by our own script on the levels and velocities of plane-wave PAW DFT in VASP 6.6.1, in r²SCAN, PBEsol and LDA, all on structures that PBEsol relaxed at 520 eV on 2×2×2 k-points. Each method has one self-consistent run on each cell, on 8 other inequivalent k-points, at 400 eV, with a Gaussian smearing of 0.1 eV and the PBE PAW datasets O, Si and Rh. The runs have no spin, and no moments were tried. A periodic cell conducts perfectly by itself, so each one's conductivity, as a mean over directions, was summed with an added scattering rate η of 0.1 to 0.5 eV (a Lorentzian's half width), and fitted to 1/(ρ + aη) + cη. The result is the cells' mean ρ, and the extrapolation is our own. The atoms are at rest, so it leaves out phonons, as well as grain boundaries, surfaces, spin–orbit coupling and localisation beyond the cell.", "structures found by": "Three supercells of different shapes each had 100 Si and 100 Rh sites. In each, 6 O atoms were put at random, but at least 2.45 Å apart, on images of one place. That place is the lowest that the learned potential PET-MAD found for a lone one, by relaxing it from 8 holes and points between neighbours. Each guest's neighbours began displaced as the lone one's are, some by over 0.6 Å. Each cell was shaken and relaxed on PET-MAD, and PBEsol then relaxed its atoms and its cell. The disorder is frozen in, and wasn't annealed. We didn't calculate whether the crystal would hold so much, or would hold it in this form, so a real film may instead have other defects, clusters or a second phase.", "our tests": "We compared about 680 of our results with about 3 defects for each 100 sites, in PBEsol, with the dilute limit by another method and program, which they needn't match exactly. In hosts with ample carriers, about 530 defects with no spin gave a median of 0.99 times that limit, with four fifths between 0.78 and 1.22 times, and all between 0.3 and 2.5. Another 70 weak scatterers, whose limit is under 5 µΩ·cm, gave 0.8 to 2.3 times, and 34 that were run with spin 0.2 to 1.9. In semimetals and other hosts with few carriers, 46 gave 0.1 to 3.3 times. That leaves out the cases that we call unresolved and ten whose guests lay in another place, and no larger amount was compared. The functionals share these errors, so their spread is no bound on them.", "lab check": "This method narrowly passed its lab check on crystals. r²SCAN (or PBEsol, for three with moments) was off by a factor of 1.32 on average, where our limit for passing is 1.35, against the measured residual resistivities of 21 crystals with 2 to 26% of vacancies or solutes. It gave 0.6 to 1.3 times the measured value, but 3.5 times for one nitride whose perfect crystal is unstable. It put in the right order all ten pairs that differ only in amount, and whose measured values differ by over 20%. None had interstitials or exchanged atoms, and none was of NiAl, TiN, Ru, Mo, Rh or Ir.", "doubts": ["The perfect crystal should give zero, but gives 27 µΩ·cm in r²SCAN, 33 µΩ·cm in PBEsol and 33 µΩ·cm in LDA, as the fit can take low transitions between a crystal's own bands for scattering. This value may be too high by about as much.", "Some of these results are doubtful; see the notes after them."], "the methods' range, as % of their mean": 1, "each element's rough share of the states at the Fermi level within the atoms' spheres, in r²SCAN, %": {"Si": 11, "Rh": 88, "O": 1}, "the first cell": {"vectors, Å": [[-5.542, 12.482, 0.042], [-11.069, -6.256, -6.393], [-5.576, -3.093, 12.823]], "atoms, Å": [["O", -8.35, -2.35, 6.54], ["O", -16.67, 0.75, 3.04], ["O", -2.76, 3.97, 0.22], ["O", -13.88, -7.06, -0.18], ["O", -8.32, -3.32, -0.39], ["O", -13.87, 5.53, 6.33], ["Si", -7.28, -2.03, -0.18], ["Si", -14.88, -3.85, 6.83], ["Si", -9.94, -2.38, -2.72], ["Si", -12.14, -3.79, 9.38], ["Si", -7.26, 0.92, -0.3], ["Si", -14.85, -0.81, 6.85], ["Si", -10.05, 0.8, -2.78], ["Si", -12.11, -0.71, 9.3], ["Si", -12.83, 0.8, 6.03], ["Si", -14.92, 2.33, 0.35], ["Si", -15.24, 0.81, 4.06], ["Si", -12.14, 2.37, 2.9], ["Si", -7.25, 3.93, -0.28], ["Si", -14.84, 2.34, 6.87], ["Si", -10.04, 3.86, -2.83], ["Si", -12.12, 2.33, 9.29], ["Si", -12.84, 3.99, 6.2], ["Si", -14.97, 5.37, 0.34], ["Si", -15.67, 3.88, 3.61], ["Si", -12.12, 5.42, 2.79], ["Si", -7.31, 6.99, -0.35], ["Si", -15.34, 5.47, 7.29], ["Si", -10.1, 6.91, -2.77], ["Si", -12.23, 5.47, 9.29], ["Si", -12.85, 7.04, 6.1], ["Si", -9.47, -3.85, 0.76], ["Si", -10.15, -5.56, 3.53], ["Si", -12.17, 8.55, 2.71], ["Si", -7.37, 10.07, -0.33], ["Si", -9.35, -3.88, 6.73], ["Si", -10.16, -5.45, 10.11], ["Si", -12.17, 8.53, 9.38], ["Si", -7.07, -2.31, 5.35], ["Si", -9.34, -0.67, 0.47], ["Si", -10.02, -2.3, 3.7], ["Si", -6.52, -0.61, 2.86], ["Si", -1.76, 0.8, -0.38], ["Si", -9.33, -0.75, 6.76], ["Si", -10.08, -2.29, 10.1], ["Si", -6.52, -0.79, 9.17], ["Si", -7.27, 0.86, 6.11], ["Si", -9.34, 2.39, 0.37], ["Si", -10.1, 0.88, 3.61], ["Si", -6.57, 2.42, 2.92], ["Si", -6.91, 0.82, 12.03], ["Si", -9.35, 2.39, 6.83], ["Si", -10.01, 0.85, 9.99], ["Si", -6.57, 2.46, 9.26], ["Si", -7.29, 3.95, 6.09], ["Si", -9.35, 5.42, 0.38], ["Si", -10.07, 3.9, 3.58], ["Si", -6.57, 5.46, 2.88], ["Si", -18.4, -2.33, 6.12], ["Si", -9.41, 5.48, 6.73], ["Si", -10.11, 3.95, 9.98], ["Si", -17.69, -0.77, 2.94], ["Si", -7.35, 7.02, 5.95], ["Si", -9.43, 8.54, 0.37], ["Si", -10.08, 6.98, 3.52], ["Si", -6.6, 8.54, 2.84], ["Si", -18.35, 0.74, 6.14], ["Si", -9.39, 8.53, 6.77], ["Si", -10.09, 6.97, 9.98], ["Si", -17.66, 2.29, 3.01], ["Si", -18.41, 3.88, -0.26], ["Si", -3.75, -0.76, 0.47], ["Si", -4.56, -2.34, 3.6], ["Si", -6.62, 11.68, 2.67], ["Si", -18.44, 3.84, 6.09], ["Si", -4.01, -0.78, 7.48], ["Si", -4.53, -2.48, 10.01], ["Si", -17.83, 5.42, 2.85], ["Si", -12.85, -5.52, -0.26], ["Si", -3.77, 2.42, 0.29], ["Si", -4.48, 0.9, 3.54], ["Si", -12.04, -3.89, -3.51], ["Si", -12.85, -5.46, 6.07], ["Si", -14.84, -3.85, 0.43], ["Si", -15.63, -5.41, 3.76], ["Si", -12.07, -3.84, 2.84], ["Si", -12.78, -2.34, -0.37], ["Si", -3.81, 5.48, 0.34], ["Si", -4.48, 3.92, 3.71], ["Si", -12.05, -0.8, -3.47], ["Si", -12.75, -2.38, 6.15], ["Si", -14.85, -0.75, 0.38], ["Si", -15.57, -2.25, 3.57], ["Si", -12.09, -0.72, 2.91], ["Si", -12.79, 0.8, -0.3], ["Si", -14.9, 2.28, -6.02], ["Si", -15.62, 0.78, -2.79], ["Si", -12.12, 2.27, -3.51], ["Si", -12.86, 3.84, -0.31], ["Si", -20.49, 2.26, 6.82], ["Si", -15.65, 3.86, -2.88], ["Si", -12.14, 5.31, -3.5], ["Si", -12.85, 6.87, -0.38], ["Si", -14.86, -7.0, 6.88], ["Si", -10.1, -5.59, -2.91], ["Si", -12.12, 8.53, -3.69], ["Rh", -13.82, -5.31, 8.41], ["Rh", -8.31, -0.58, -1.82], ["Rh", -10.99, -2.31, -5.08], ["Rh", -5.55, -0.72, -1.21], ["Rh", -13.85, -2.29, 8.4], ["Rh", -8.31, 2.42, -1.87], ["Rh", -16.63, -2.37, 7.8], ["Rh", -5.53, 2.45, -1.26], ["Rh", -13.81, 0.82, 1.99], ["Rh", -13.85, 2.57, 4.6], ["Rh", -16.6, 0.79, 1.01], ["Rh", -11.12, 2.43, 5.16], ["Rh", -13.84, 0.75, 8.35], ["Rh", -8.33, 5.38, -1.85], ["Rh", -16.61, 0.69, 7.78], ["Rh", -5.54, 5.46, -1.28], ["Rh", -13.89, 3.82, 1.9], ["Rh", -13.93, 5.44, 4.29], ["Rh", -16.67, 3.81, 1.37], ["Rh", -11.15, 5.44, 5.07], ["Rh", -13.88, 3.8, 8.51], ["Rh", -8.37, 8.52, -1.87], ["Rh", -16.67, 3.68, 7.8], ["Rh", -11.16, 5.44, 11.54], ["Rh", -13.89, 6.84, 1.84], ["Rh", -8.32, -4.15, 4.33], ["Rh", -11.11, -5.61, 1.31], ["Rh", -11.11, 8.43, 5.09], ["Rh", -13.93, 7.17, 8.48], ["Rh", -8.38, -3.88, 11.02], ["Rh", -11.12, -5.2, 7.77], ["Rh", -11.16, 8.47, 11.57], ["Rh", -8.28, -2.08, 2.15], ["Rh", -8.33, -0.44, 4.44], ["Rh", -11.06, -2.2, 1.34], ["Rh", -5.55, -0.57, 5.12], ["Rh", -8.28, -2.39, 8.57], ["Rh", -8.3, -0.77, 10.8], ["Rh", -11.04, -2.25, 7.82], ["Rh", -16.61, -7.22, 5.12], ["Rh", -8.28, 0.95, 1.94], ["Rh", -8.34, 2.44, 4.56], ["Rh", -11.05, 0.86, 1.34], ["Rh", -5.55, 2.39, 5.18], ["Rh", -8.29, 0.8, 8.3], ["Rh", -8.34, 2.52, 10.8], ["Rh", -11.07, 0.82, 7.74], ["Rh", -16.62, -3.65, 5.16], ["Rh", -8.3, 3.92, 1.95], ["Rh", -8.35, 5.43, 4.49], ["Rh", -11.09, 3.86, 1.32], ["Rh", -5.57, 5.43, 5.11], ["Rh", -8.32, 4.01, 8.3], ["Rh", -8.37, 5.47, 10.94], ["Rh", -11.1, 3.96, 7.75], ["Rh", -16.63, -0.8, 5.29], ["Rh", -8.32, 6.97, 1.91], ["Rh", -8.36, 8.62, 4.53], ["Rh", -11.1, 6.95, 1.27], ["Rh", -16.67, 2.41, -1.32], ["Rh", -8.34, 6.95, 8.28], ["Rh", -19.43, 2.17, 4.58], ["Rh", -11.16, 6.98, 7.74], ["Rh", -16.63, 2.39, 5.29], ["Rh", -8.34, 10.0, 1.92], ["Rh", -2.83, -0.74, 4.15], ["Rh", -5.54, -2.25, 1.35], ["Rh", -16.7, 5.4, -1.33], ["Rh", -19.4, 3.6, 2.1], ["Rh", -13.92, -7.05, 4.54], ["Rh", -5.55, -2.53, 7.71], ["Rh", -16.72, 5.42, 5.19], ["Rh", -2.76, 0.97, 1.84], ["Rh", -13.83, -3.99, -1.8], ["Rh", -5.5, 0.93, 1.33], ["Rh", -11.07, -4.04, -1.29], ["Rh", -13.88, -5.23, 2.12], ["Rh", -13.85, -3.85, 4.61], ["Rh", -5.54, 0.96, 7.78], ["Rh", -11.06, -3.94, 5.1], ["Rh", -13.76, -2.31, -4.14], ["Rh", -13.83, -0.68, -1.82], ["Rh", -5.49, 3.94, 1.38], ["Rh", -11.05, -0.77, -1.24], ["Rh", -13.82, -2.24, 1.93], ["Rh", -13.83, -0.93, 4.57], ["Rh", -16.61, -2.23, 1.36], ["Rh", -11.09, -0.75, 5.17], ["Rh", -13.85, 0.73, -4.48], ["Rh", -13.89, 2.32, -1.88], ["Rh", -5.55, 6.97, 1.32], ["Rh", -11.1, 2.35, -1.26], ["Rh", -13.84, 3.78, -4.48], ["Rh", -13.9, 5.3, -1.91], ["Rh", -5.56, 10.05, 1.27], ["Rh", -11.12, 5.34, -1.25], ["Rh", -13.84, 6.83, -4.52], ["Rh", -8.34, -4.26, -2.16], ["Rh", -11.07, -5.43, -5.12], ["Rh", -11.13, 8.41, -1.34]]}, "notes_on_the_results": {"doubts": ["The perfect crystal has few or slow carriers, which so few k-points sample poorly, so with few or weak defects the value may be off severalfold."]}, "run_times": ["relaxations with the learned potential PET-MAD, and not DFT, 5 runs (57 to 206 atoms): 24 to 52 s each on 4 vCPUs (AMD EPYC, Intel Xeon).", "PBEsol relaxation, in VASP, 6 runs (200 to 206 atoms): 609 to 7,094 s each on 32 vCPUs (AMD EPYC).", "r²SCAN single point with optical matrix elements, in VASP, 6 runs (200 to 206 atoms): 1,548 to 2,648 s each on 32 vCPUs (AMD EPYC, Intel Xeon).", "PBEsol single point with optical matrix elements, in VASP, 6 runs (200 to 206 atoms): 780 to 2,015 s each on 32 vCPUs (AMD EPYC, Intel Xeon).", "LDA single point with optical matrix elements, in VASP, 6 runs (200 to 206 atoms): 818 to 2,167 s each on 32 vCPUs (AMD EPYC, Intel Xeon)."]}